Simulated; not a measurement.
{"material": "amorphous SiO₂/largely crystalline HfO₂ with an oxide layer of 75% Sn and 25% Ge", "family": "dipole layers between amorphous silica and largely crystalline hafnia", "design": {"dopant": "Sn", "codopant": "Ge", "share": 25}, "added_cations_1e14_per_cm2": {"Ge": 1.81, "Sn": 5.44}, "method": "Learned potentials made this structure. NEP89 quenched the two films, and PET-MAD relaxed them, and then, with every mass set to 25 u, melted the middle of the stack at 5000 K, held it at 3200 K for 4.5 ps, cooled it to 1400 K in 9 ps and then to 100 K, and relaxed it. r²SCAN at 500 eV (PAW, Γ point, dipole correction) then relaxed it for up to 12 steps, towards 0.12 eV/Å. Atoms tagged 0 stayed where the potentials put them, and those tagged 2 moved as one body. The undoped stacks' and crystalline oxides' values were calculated beforehand in the DFT code, with the same PAW files. A threshold shift is the vacuum step of a blank, which is the same stack with a layer of HfO₂, less this stack's.", "check_against_measurements": "This method missed its check: for six elements, differences between mean shifts were 0.32 V off, where 0.25 was allowed and predicting no change gives 0.44. That supports a large change's direction, and not its size. The other quantities are unchecked. No measured shift was compared for Ge. No measured shift was compared for Sn.", "limits": "There is no silicon channel, gate metal or fixed charge, and the layer was put at the interface by hand. The potentials have no explicit long-range electrostatics. PET-MAD's energies favour large dipoles more than r²SCAN's do, so it probably exaggerates differences between layers. The slab's free faces can set its gap. The melt's height is fixed by an assumed volume for each oxide, which the added thickness mostly repeats.", "note": "This is one small glass. Its step scatters from glass to glass by 0.6 to 1.2 V, depending on the layer, so only the mean of many is a prediction. A state's shares are as the DFT code divides it among the atoms, and another division would give other shares.", "zero_of_the_shifts": "The blank only adds HfO₂ to HfO₂, which should shift nothing, yet its vacuum step lies 0.26 ± 0.05 V from that of the stack with no layer, for an unknown cause. So the zero of these shifts is unsure by about that much, and those from the blank were mostly more negative than the measured ones.", "threshold_shift_of_all_cells_V": {"mean": 0.03, "standard_error": 0.074, "cells": 123, "mean_from_the_stack_with_no_layer": 0.295}, "r2SCAN": {"vacuum_step_hafnia_less_silica_eV": -1.708, "slab_gap_eV": 3.206, "highest_filled_state_shares": {"O": 0.95, "Si": 0.0, "Hf": 0.04, "Ge": 0.0, "Sn": 0.01}, "lowest_empty_state_shares": {"O": 0.58, "Si": 0.01, "Hf": 0.12, "Ge": 0.01, "Sn": 0.28}, "threshold_shift_V": 0.974, "largest_force_left_eV_per_angstrom": 0.075, "dopants": {"Ge": {"effective_coordination_number": 4.4, "oxygen_bond_angstrom": 1.802, "share_of_its_oxygens_on_Si": 0.0, "share_of_its_oxygens_on_Hf": 0.89}, "Sn": {"effective_coordination_number": 5.14, "oxygen_bond_angstrom": 2.02, "share_of_its_oxygens_on_Si": 0.12, "share_of_its_oxygens_on_Hf": 0.88}}, "Si_O_Si_bridges": 45, "oxygens_on_one_Si": 6, "O_O_bonds": 0}, "structure_from_the_learned_potentials": {"cell_angstrom": [10.5, 10.5, 30.0], "elements": "O O Si O O O O O O O Si O O O Si Si O O Si Si O O Si Si O O Si O Si Si O Si Si Si Si Si O Si Si O Si O Si O O O O O Si O O O O O O Si O O O O O O O Si O O Si O O O O O O Hf Hf Hf O O O Hf O O O O O Hf O O O Hf Hf Hf O O O Hf O O O O O Hf O O O O O O O Hf O O O O Hf O Hf O O Hf Hf O O O Hf O O O O O Hf O Hf Hf Hf Hf O Hf O O O Hf O Hf O O O Ge O Ge O O O Sn O O Sn O O Sn Sn O O O Sn O O Sn", "tags": "101000101101001011110110100000111000111111111010111100001000001000010111221122212111221111121222212112122121221211111212211122222221111211122221111111111111111111111111", "positions_angstrom": [[8.533, 8.938, 10.316], [10.096, 2.97, 6.397], [1.318, 9.783, 11.572], [10.276, 7.886, 8.52], [8.275, 9.634, 7.876], [0.673, 5.413, 7.638], [9.58, 5.794, 12.708], [6.567, 9.819, 5.732], [1.145, 6.366, 10.089], [6.276, 1.626, 12.378], [7.968, 6.648, 6.746], [0.689, 4.008, 17.138], [10.433, 0.871, 7.941], [6.603, 4.826, 8.738], [5.6, 1.232, 13.791], [10.237, 1.318, 6.386], [6.222, 7.673, 14.651], [1.683, 0.648, 12.324], [7.66, 2.142, 11.715], [2.213, 5.453, 10.89], [8.426, 7.992, 5.89], [7.527, 2.686, 10.175], [6.584, 7.707, 13.032], [3.906, 7.888, 8.296], [5.21, 8.128, 12.24], [9.047, 0.356, 5.762], [1.273, 0.52, 8.772], [5.052, 3.951, 6.916], [8.095, 9.594, 6.264], [8.754, 8.41, 8.828], [8.199, 5.409, 15.187], [3.868, 7.931, 11.337], [3.087, 2.758, 9.948], [2.573, 0.771, 6.232], [4.541, 2.48, 7.367], [5.128, 10.182, 6.397], [2.586, 8.808, 11.838], [2.715, 1.783, 12.835], [8.796, 9.62, 11.77], [8.584, 0.768, 11.748], [8.218, 5.164, 12.168], [3.992, 1.185, 13.635], [7.984, 4.084, 9.445], [2.742, 4.33, 9.861], [3.469, 6.361, 11.367], [2.347, 10.496, 7.668], [0.391, 4.875, 14.733], [4.578, 6.407, 8.147], [0.566, 5.557, 13.268], [1.448, 4.772, 12.148], [3.198, 8.845, 14.998], [8.049, 3.544, 12.548], [7.896, 7.128, 8.315], [5.435, 1.147, 7.079], [3.135, 2.264, 6.571], [9.962, 4.317, 7.359], [7.764, 8.805, 12.733], [4.354, 2.448, 8.973], [2.32, 7.533, 8.057], [6.473, 6.124, 6.388], [8.878, 5.3, 6.636], [1.109, 0.936, 5.552], [4.16, 8.413, 9.808], [0.96, 6.769, 8.532], [9.624, 3.639, 8.806], [4.681, 8.892, 7.282], [5.628, 5.337, 7.539], [1.821, 1.895, 9.434], [3.78, 10.468, 5.473], [1.84, 2.052, 18.653], [3.373, 2.456, 11.505], [1.096, 9.967, 9.968], [5.86, 5.671, 22.517], [7.114, 2.169, 24.098], [3.228, 0.501, 18.88], [0.607, 2.041, 20.351], [8.583, 5.673, 22.703], [5.86, 2.17, 22.516], [5.822, 0.42, 24.473], [9.975, 5.646, 16.51], [5.821, 7.426, 24.472], [4.63, 0.476, 20.875], [6.972, 2.195, 17.359], [9.251, 2.535, 15.116], [0.568, 3.922, 24.464], [9.699, 7.421, 22.991], [2.17, 7.61, 20.196], [10.072, 7.455, 20.854], [5.161, 5.713, 18.706], [5.788, 9.296, 20.372], [0.836, 9.256, 20.33], [7.116, 9.168, 24.098], [9.384, 2.173, 19.002], [3.335, 2.172, 22.712], [5.863, 9.166, 22.514], [9.697, 3.921, 22.99], [0.568, 0.421, 24.465], [1.692, 3.949, 20.047], [8.584, 9.17, 22.704], [4.659, 3.944, 20.943], [8.556, 4.344, 17.396], [4.447, 7.424, 23.002], [4.366, 0.526, 16.772], [8.264, 7.419, 24.521], [3.009, 3.921, 24.524], [4.898, 7.353, 20.729], [5.821, 3.924, 24.473], [4.355, 9.215, 18.952], [8.262, 3.921, 24.516], [1.859, 9.17, 24.098], [1.79, 9.752, 18.23], [0.567, 7.421, 24.465], [5.972, 2.39, 14.901], [8.654, 0.04, 17.251], [5.97, 5.44, 20.43], [6.936, 0.699, 19.684], [5.661, 2.223, 20.423], [0.61, 5.665, 22.508], [10.108, 8.901, 18.731], [1.861, 5.669, 24.097], [7.116, 5.671, 24.098], [3.258, 3.545, 16.884], [10.02, 0.351, 20.873], [8.357, 7.058, 17.164], [9.698, 0.422, 22.992], [3.332, 9.174, 22.712], [3.008, 0.422, 24.527], [3.333, 5.673, 22.711], [0.607, 2.169, 22.51], [8.264, 0.42, 24.52], [4.448, 0.422, 23.003], [0.95, 6.968, 16.554], [0.677, 2.78, 15.416], [3.87, 7.162, 18.772], [4.872, 9.314, 15.756], [4.449, 3.924, 23.001], [2.03, 0.429, 20.553], [4.926, 2.53, 16.799], [7.04, 3.589, 20.054], [0.609, 9.166, 22.51], [8.58, 2.17, 22.704], [1.861, 2.171, 24.096], [3.007, 7.421, 24.525], [1.078, 5.903, 20.316], [7.312, 8.538, 19.599], [5.977, 10.311, 14.439], [4.546, 2.161, 18.779], [2.138, 3.871, 18.224], [5.956, 4.484, 16.325], [8.028, 1.169, 18.365], [7.018, 6.186, 12.596], [10.192, 5.813, 18.804], [5.116, 7.62, 16.972], [6.652, 6.392, 16.226], [1.904, 2.694, 13.86], [7.855, 5.9, 19.929], [0.09, 10.06, 17.073], [10.431, 9.229, 15.303], [8.346, 5.189, 10.556], [8.801, 4.172, 19.315], [7.66, 3.461, 15.738], [1.33, 6.967, 13.426], [0.985, 1.117, 16.298], [10.361, 9.32, 12.146], [1.434, 8.057, 15.006], [2.458, 5.686, 18.596], [9.916, 3.871, 20.917], [8.827, 7.45, 19.111]]}, "structure_after_r2SCAN": {"cell_angstrom": [10.5, 10.5, 30.0], "elements": "O O Si O O O O O O O Si O O O Si Si O O Si Si O O Si Si O O Si O Si Si O Si Si Si Si Si O Si Si O Si O Si O O O O O Si O O O O O O Si O O O O O O O Si O O Si O O O O O O Hf Hf Hf O O O Hf O O O O O Hf O O O Hf Hf Hf O O O Hf O O O O O Hf O O O O O O O Hf O O O O Hf O Hf O O Hf Hf O O O Hf O O O O O Hf O Hf Hf Hf Hf O Hf O O O Hf O Hf O O O Ge O Ge O O O Sn O O Sn O O Sn Sn O O O Sn O O Sn", "tags": "101000101101001011110110100000111000111111111010111100001000001000010111221122212111221111121222212112122121221211111212211122222221111211122221111111111111111111111111", "positions_angstrom": [[8.535, 8.931, 10.315], [10.096, 2.97, 6.397], [1.33, 9.776, 11.566], [10.276, 7.886, 8.52], [8.275, 9.634, 7.876], [0.673, 5.413, 7.638], [9.572, 5.74, 12.712], [6.567, 9.819, 5.732], [1.144, 6.361, 10.088], [6.27, 1.602, 12.328], [7.968, 6.648, 6.746], [0.827, 4.027, 17.12], [10.433, 0.871, 7.941], [6.603, 4.826, 8.738], [5.643, 1.214, 13.764], [10.237, 1.318, 6.386], [6.271, 7.64, 14.642], [1.715, 0.632, 12.327], [7.662, 2.114, 11.686], [2.214, 5.443, 10.879], [8.426, 7.992, 5.89], [7.538, 2.667, 10.151], [6.6, 7.671, 13.019], [3.906, 7.888, 8.296], [5.217, 8.097, 12.243], [9.047, 0.356, 5.762], [1.273, 0.52, 8.772], [5.052, 3.951, 6.916], [8.095, 9.594, 6.264], [8.754, 8.41, 8.828], [8.272, 5.407, 15.182], [3.875, 7.917, 11.336], [3.089, 2.75, 9.943], [2.573, 0.771, 6.232], [4.541, 2.48, 7.367], [5.128, 10.182, 6.397], [2.596, 8.794, 11.846], [2.76, 1.76, 12.825], [8.807, 9.599, 11.769], [8.587, 0.744, 11.747], [8.21, 5.124, 12.157], [4.033, 1.166, 13.637], [7.985, 4.073, 9.433], [2.745, 4.322, 9.856], [3.467, 6.351, 11.363], [2.347, 10.496, 7.668], [0.45, 4.868, 14.722], [4.578, 6.407, 8.147], [0.567, 5.538, 13.247], [1.453, 4.756, 12.134], [3.274, 8.779, 15.021], [8.043, 3.507, 12.538], [7.896, 7.128, 8.315], [5.435, 1.147, 7.079], [3.135, 2.264, 6.571], [9.962, 4.317, 7.359], [7.79, 8.755, 12.723], [4.354, 2.448, 8.973], [2.32, 7.533, 8.057], [6.473, 6.124, 6.388], [8.878, 5.3, 6.636], [1.109, 0.936, 5.552], [4.162, 8.409, 9.811], [0.96, 6.769, 8.532], [9.624, 3.639, 8.806], [4.681, 8.892, 7.282], [5.628, 5.337, 7.539], [1.818, 1.894, 9.436], [3.78, 10.468, 5.473], [2.003, 2.06, 18.646], [3.398, 2.436, 11.493], [1.105, 9.962, 9.967], [6.118, 5.69, 22.506], [7.373, 2.188, 24.087], [3.404, 0.51, 18.869], [0.806, 2.049, 20.335], [8.841, 5.692, 22.692], [6.119, 2.189, 22.505], [6.081, 0.44, 24.462], [10.064, 5.64, 16.491], [6.079, 7.445, 24.462], [4.842, 0.5, 20.879], [7.114, 2.173, 17.331], [9.354, 2.53, 15.124], [0.826, 3.941, 24.454], [9.957, 7.441, 22.98], [2.359, 7.61, 20.191], [10.273, 7.469, 20.835], [5.364, 5.77, 18.69], [5.985, 9.318, 20.362], [1.031, 9.262, 20.301], [7.375, 9.187, 24.087], [9.554, 2.182, 19.001], [3.593, 2.192, 22.702], [6.121, 9.186, 22.504], [9.955, 3.941, 22.979], [0.827, 0.44, 24.454], [1.911, 3.973, 20.018], [8.843, 9.19, 22.694], [4.872, 3.968, 20.929], [8.677, 4.327, 17.393], [4.705, 7.444, 22.992], [4.487, 0.511, 16.754], [8.522, 7.439, 24.51], [3.267, 3.941, 24.514], [5.098, 7.371, 20.735], [6.079, 3.943, 24.462], [4.542, 9.234, 18.959], [8.52, 3.941, 24.506], [2.118, 9.19, 24.087], [1.961, 9.752, 18.235], [0.825, 7.441, 24.454], [6.074, 2.358, 14.87], [8.827, 0.037, 17.253], [6.164, 5.47, 20.416], [7.113, 0.71, 19.661], [5.846, 2.242, 20.4], [0.869, 5.685, 22.498], [10.29, 8.892, 18.707], [2.119, 5.688, 24.086], [7.374, 5.691, 24.087], [3.384, 3.516, 16.848], [10.23, 0.361, 20.854], [8.445, 7.041, 17.166], [9.956, 0.442, 22.981], [3.591, 9.193, 22.701], [3.266, 0.441, 24.516], [3.591, 5.692, 22.7], [0.866, 2.189, 22.5], [8.522, 0.439, 24.509], [4.707, 0.442, 22.993], [0.957, 7.035, 16.5], [0.779, 2.778, 15.416], [4.04, 7.192, 18.775], [4.958, 9.299, 15.718], [4.707, 3.943, 22.99], [2.236, 0.43, 20.545], [5.056, 2.514, 16.776], [7.226, 3.606, 20.032], [0.868, 9.186, 22.499], [8.839, 2.19, 22.693], [2.12, 2.19, 24.086], [3.265, 7.441, 24.515], [1.261, 5.908, 20.282], [7.491, 8.546, 19.577], [6.038, 10.283, 14.383], [4.713, 2.168, 18.763], [2.286, 3.889, 18.186], [6.055, 4.467, 16.317], [8.204, 1.185, 18.344], [7.01, 6.142, 12.591], [10.355, 5.82, 18.772], [5.241, 7.641, 16.964], [6.739, 6.383, 16.227], [1.968, 2.69, 13.847], [8.056, 5.91, 19.952], [0.26, 10.063, 17.062], [10.581, 9.351, 15.238], [8.348, 5.167, 10.551], [8.985, 4.182, 19.306], [7.764, 3.455, 15.728], [1.293, 6.971, 13.371], [1.134, 1.147, 16.332], [10.374, 9.314, 12.144], [1.48, 8.067, 14.931], [2.628, 5.716, 18.542], [10.138, 3.899, 20.891], [8.999, 7.454, 19.09]]}, "run_times": ["melt and quench of 2 cells with the learned potential PET-MAD, 64 runs (168 atoms): 3,478 to 8,667 s each on 4 vCPUs (AMD EPYC).", "r²SCAN relaxation, 128 runs (168 atoms): 98 to 833 s each on 16 vCPUs (AMD EPYC, Intel Xeon).", "HSE06 single point, 4 runs (168 atoms): 520 to 907 s each on 16 vCPUs (AMD EPYC, Intel Xeon)."]}